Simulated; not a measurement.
{"material": "monolayer SnO on Ir(111)", "family": "contacts to monolayer semiconductors", "design": {"channel": "SnO", "contact": "Ir", "face": null}, "system": "monolayer SnO on Ir(111)", "channel": "SnO", "contact": "Ir", "contact_structure": "fcc", "contact_face": "(111)", "method": "One unstrained sheet on a slab of the contact, relaxed in r²SCAN+rVV10 by our DFT code, with 0.1 eV of Gaussian smearing, from a structure that the learned potential PET-MAD had chosen and relaxed. The free sheet's HSE06 band edges, with spin–orbit shifts from r²SCAN in VASP, are placed by the electrostatic potential at the sheet's innermost atoms. The values are the cells' weighted mean.", "check_against_measurements": {"summary": "Against published spectra of 18 monolayers on clean conductors (such as those of Bruix et al.), hole barriers were 0.20 eV off (root mean square, and 0.64 at worst), and the change from one channel to another 0.13 eV off, while three monolayer transistors' electron barriers (Xing et al. and Liu et al.) were 0.16 to 0.63 eV under the calculated ones. The change from one contact to another is much less sure: in those spectra it was 0.23 eV off, no better than predicting no change (0.20), and in devices, mostly of thicker flakes that were calculated as one sheet, it was 0.34 eV off against 0.42, a gain that rests on one laboratory's series, with only 5 of 14 large calculated changes measured at half their size or more. One more measured contact gave no result, as its relaxation didn't settle. A later comparison, with one spectrum each of MoSSe, WSSe, PtTe₂, phosphorene, arsenene and PbI₂ (such as that of Sakano et al.), was worse: their hole barriers were 0.38 eV off (0.73 for phosphorene), and a change of channel 0.41 eV, against 0.73 for predicting none. Beyond those, only the dichalcogenides of Mo and W, PtSe₂, InSe and GaSe were compared. The other properties, the metallic compounds and most of the other contacts weren't.", "properties": {"electron barrier": {"bar": "missed, with an error of 0.23 eV in a change of contact in spectra, against 0.20 for predicting no change, though it met the bar in devices and, over all the spectra, for a change of channel", "least_change_taken_as_resolved": "0.45 eV"}, "hole barrier": {"bar": "missed, with an error of 0.23 eV in a change of contact in spectra, against 0.20 for predicting no change, though it met the bar in devices and, over all the spectra, for a change of channel", "least_change_taken_as_resolved": "0.45 eV"}}, "failed": {"a barrier's change between two contacts, against spectra": "an error in a change of 0.23 eV, against a bar of 0.40 and 0.20 for predicting no change, though it beat that against devices"}}, "limits": "This is an ideal, clean and static contact to an undoped sheet, unlike a metal that is evaporated straight onto one. The free sheet's edges are moved rigidly, which leaves out the contact's screening of the gap and the mixing of their states. Barriers read from transistors can be far lower. Only pure Fe, Co and Ni have spin, and no charge density wave is looked for, though a contact's free top layer can relax into one. The sheet can shift one thin slab's work function by up to about 0.3 eV.", "caution": "Some of these results are doubtful; see the notes after them.", "definitions": "The electron barrier is the sheet's conduction edge less the Fermi level, and the hole barrier the Fermi level less its valence edge. The spacing is between the two facing planes of atoms. The work of separation parts the two without letting either relax.", "free_sheet": {"structure": "litharge type", "lattice_A": [3.755, 3.755], "ionisation_energy_eV": 6.131, "electron_affinity_eV": 2.143}, "values": {"electron_barrier_eV": 1.688, "hole_barrier_eV": 2.3, "work_function_of_slab_underside_eV": 5.642, "vacuum_level_change_on_adding_sheet_eV": -1.704, "rigid_work_of_separation_J_per_m2": 2.14, "spacing_between_outer_planes_A": 2.337}, "cells": [{"contact_thickness": "4 planes", "contact_strains": [-0.0103, -0.0205], "area_A2": 98.69, "weight": 0.5, "values": {"electron_barrier_eV": 1.679, "hole_barrier_eV": 2.309, "work_function_of_slab_underside_eV": 5.632, "vacuum_level_change_on_adding_sheet_eV": -1.703, "rigid_work_of_separation_J_per_m2": 2.079, "spacing_between_outer_planes_A": 2.337}, "largest_force_eV_per_A": 0.028, "structure_from_learned_potential": {"cell_A": [[3.755, 3.755, 0.0], [-15.019, 11.265, 0.0], [0.0, 0.0, 25.346]], "symbols": ["Sn", "Sn", "O", "O", "Sn", "Sn", "O", "O", "Sn", "Sn", "O", "O", "Sn", "Sn", "O", "O", "Sn", "Sn", "O", "O", "Sn", "Sn", "O", "O", "Sn", "Sn", "O", "O", "Ir", "Ir", "Ir", "Ir", "Ir", "Ir", "Ir", "Ir", "Ir", "Ir", "Ir", "Ir", "Ir", "Ir", "Ir", "Ir", "Ir", "Ir", "Ir", "Ir", "Ir", "Ir", "Ir", "Ir", "Ir", "Ir", "Ir", "Ir", "Ir", "Ir", "Ir", "Ir", "Ir", "Ir", "Ir", "Ir", "Ir", "Ir", "Ir", "Ir", "Ir", "Ir", "Ir", "Ir", "Ir", "Ir", "Ir", "Ir", "Ir", "Ir", "Ir", "Ir", "Ir", "Ir", "Ir", "Ir", "Ir", "Ir", "Ir", "Ir", "Ir", "Ir", "Ir", "Ir"], "positions_A": [[-22.481, 24.539, 18.306], [-20.603, 26.396, 15.928], [-22.432, 26.426, 17.106], [-20.604, 24.493, 17.115], [-18.779, 20.666, 18.343], [-16.902, 22.545, 15.978], [-18.775, 22.561, 17.186], [-16.897, 20.668, 17.168], [-18.761, 24.461, 18.346], [-16.89, 26.345, 16.094], [-18.721, 26.361, 17.205], [-16.905, 24.423, 17.165], [-15.075, 16.796, 18.304], [-13.202, 18.694, 15.915], [-15.065, 18.74, 17.202], [-13.263, 16.783, 17.096], [-15.031, 20.632, 18.346], [-13.15, 22.505, 16.096], [-15.027, 22.529, 17.183], [-13.187, 20.61, 17.116], [-11.176, 13.208, 18.343], [-9.362, 15.151, 16.005], [-11.284, 15.017, 17.053], [-9.289, 13.271, 17.111], [-11.388, 16.835, 18.342], [-9.451, 18.647, 16.013], [-11.381, 18.648, 17.114], [-9.408, 16.894, 17.395], [-0.004, 0.011, 13.596], [1.878, 1.884, 13.993], [-0.694, 2.571, 13.615], [-3.293, 3.271, 13.641], [1.167, 4.464, 13.597], [-1.407, 5.172, 13.641], [-3.987, 5.866, 13.6], [-6.582, 6.562, 13.635], [-9.156, 7.276, 13.617], [-2.114, 7.747, 13.618], [-4.683, 8.46, 13.637], [-7.281, 9.16, 13.598], [-9.866, 9.854, 13.634], [-12.441, 10.566, 13.6], [-7.974, 11.756, 13.648], [-10.578, 12.449, 13.607], [-11.656, 13.533, 11.392], [-13.533, 11.656, 11.392], [-1.095, 1.095, 11.392], [0.078, 5.554, 11.392], [0.782, 2.973, 11.392], [-1.799, 3.677, 11.392], [-4.381, 4.381, 11.392], [-3.207, 8.84, 11.392], [-5.789, 9.544, 11.392], [-2.503, 6.258, 11.392], [-5.085, 6.962, 11.392], [-7.666, 7.666, 11.392], [-10.248, 8.37, 11.392], [-9.074, 12.829, 11.392], [-8.37, 10.248, 11.392], [-10.952, 10.952, 11.392], [-12.047, 12.047, 9.195], [-10.169, 13.924, 9.195], [2.269, 3.364, 9.195], [-0.313, 4.068, 9.195], [0.391, 1.486, 9.195], [-2.19, 2.19, 9.195], [-1.017, 6.649, 9.195], [-3.598, 7.353, 9.195], [-6.18, 8.057, 9.195], [-2.894, 4.772, 9.195], [-5.476, 5.476, 9.195], [-8.057, 6.18, 9.195], [-6.884, 10.639, 9.195], [-9.465, 11.343, 9.195], [-8.761, 8.761, 9.195], [-11.343, 9.465, 9.195], [-12.438, 10.561, 7.0], [-10.561, 12.438, 7.0], [-13.142, 13.142, 7.0], [-0.704, 2.582, 7.0], [-15.02, 11.265, 7.0], [1.173, 4.459, 7.0], [-1.408, 5.163, 7.0], [-3.99, 5.867, 7.0], [-6.571, 6.571, 7.0], [-3.286, 3.286, 7.0], [-2.112, 7.744, 7.0], [-4.694, 8.448, 7.0], [-7.275, 9.152, 7.0], [-9.856, 9.856, 7.0], [-9.152, 7.275, 7.0], [-7.979, 11.734, 7.0]]}, "structure_after_dft": {"cell_A": [[3.755, 3.755, 0.0], [-15.019, 11.265, 0.0], [0.0, 0.0, 25.346]], "symbols": ["Sn", "Sn", "O", "O", "Sn", "Sn", "O", "O", "Sn", "Sn", "O", "O", "Sn", "Sn", "O", "O", "Sn", "Sn", "O", "O", "Sn", "Sn", "O", "O", "Sn", "Sn", "O", "O", "Ir", "Ir", "Ir", "Ir", "Ir", "Ir", "Ir", "Ir", "Ir", "Ir", "Ir", "Ir", "Ir", "Ir", "Ir", "Ir", "Ir", "Ir", "Ir", "Ir", "Ir", "Ir", "Ir", "Ir", "Ir", "Ir", "Ir", "Ir", "Ir", "Ir", "Ir", "Ir", "Ir", "Ir", "Ir", "Ir", "Ir", "Ir", "Ir", "Ir", "Ir", "Ir", "Ir", "Ir", "Ir", "Ir", "Ir", "Ir", "Ir", "Ir", "Ir", "Ir", "Ir", "Ir", "Ir", "Ir", "Ir", "Ir", "Ir", "Ir", "Ir", "Ir", "Ir", "Ir"], "positions_A": [[-22.561, 24.467, 18.286], [-20.676, 26.328, 15.905], [-22.516, 26.315, 17.097], [-20.647, 24.429, 17.15], [-18.778, 20.656, 18.345], [-16.901, 22.532, 15.966], [-18.78, 22.543, 17.187], [-16.892, 20.662, 17.181], [-18.791, 24.432, 18.347], [-16.914, 26.309, 16.108], [-18.776, 26.303, 17.165], [-16.912, 24.406, 17.184], [-15.008, 16.839, 18.287], [-13.132, 18.726, 15.898], [-15.04, 18.759, 17.169], [-13.165, 16.873, 17.101], [-15.014, 20.628, 18.346], [-13.138, 22.508, 16.107], [-15.021, 22.522, 17.19], [-13.16, 20.626, 17.144], [-11.241, 13.117, 18.309], [-9.461, 15.083, 15.942], [-11.298, 15.002, 17.14], [-9.39, 13.172, 17.108], [-11.327, 16.899, 18.31], [-9.363, 18.69, 15.949], [-11.288, 18.735, 17.105], [-9.413, 16.873, 17.184], [-0.005, 0.003, 13.688], [1.875, 1.883, 13.715], [-0.704, 2.579, 13.638], [-3.3, 3.287, 13.656], [1.16, 4.473, 13.614], [-1.411, 5.176, 13.653], [-3.994, 5.871, 13.613], [-6.582, 6.569, 13.657], [-9.157, 7.279, 13.63], [-2.118, 7.75, 13.629], [-4.692, 8.46, 13.659], [-7.279, 9.156, 13.612], [-9.862, 9.853, 13.656], [-12.432, 10.556, 13.617], [-7.976, 11.741, 13.656], [-10.566, 12.443, 13.633], [-11.656, 13.533, 11.424], [-13.533, 11.656, 11.424], [-1.095, 1.095, 11.424], [0.078, 5.554, 11.424], [0.782, 2.973, 11.424], [-1.799, 3.677, 11.424], [-4.381, 4.381, 11.424], [-3.207, 8.84, 11.424], [-5.789, 9.544, 11.424], [-2.503, 6.258, 11.424], [-5.085, 6.962, 11.424], [-7.666, 7.666, 11.424], [-10.248, 8.37, 11.424], [-9.074, 12.829, 11.424], [-8.37, 10.248, 11.424], [-10.952, 10.952, 11.424], [-12.047, 12.047, 9.199], [-10.169, 13.924, 9.199], [2.269, 3.364, 9.199], [-0.313, 4.068, 9.199], [0.391, 1.486, 9.199], [-2.19, 2.19, 9.199], [-1.017, 6.649, 9.199], [-3.598, 7.353, 9.199], [-6.18, 8.057, 9.199], [-2.894, 4.772, 9.199], [-5.476, 5.476, 9.199], [-8.057, 6.18, 9.199], [-6.884, 10.639, 9.199], [-9.465, 11.343, 9.199], [-8.761, 8.761, 9.199], [-11.343, 9.465, 9.199], [-12.438, 10.561, 7.014], [-10.561, 12.438, 7.014], [-13.142, 13.142, 7.014], [-0.704, 2.582, 7.014], [-15.02, 11.265, 7.014], [1.173, 4.459, 7.014], [-1.408, 5.163, 7.014], [-3.99, 5.867, 7.014], [-6.571, 6.571, 7.014], [-3.286, 3.286, 7.014], [-2.112, 7.744, 7.014], [-4.694, 8.448, 7.014], [-7.275, 9.152, 7.014], [-9.856, 9.856, 7.014], [-9.152, 7.275, 7.014], [-7.979, 11.734, 7.014]]}}, {"contact_thickness": "5 planes", "contact_strains": [-0.0103, -0.0205], "area_A2": 98.69, "weight": 0.5, "values": {"electron_barrier_eV": 1.697, "hole_barrier_eV": 2.292, "work_function_of_slab_underside_eV": 5.652, "vacuum_level_change_on_adding_sheet_eV": -1.704, "rigid_work_of_separation_J_per_m2": 2.2, "spacing_between_outer_planes_A": 2.337}, "largest_force_eV_per_A": 0.02, "structure_from_learned_potential": {"cell_A": [[3.755, 3.755, 0.0], [-15.019, 11.265, 0.0], [0.0, 0.0, 27.6]], "symbols": ["Sn", "Sn", "O", "O", "Sn", "Sn", "O", "O", "Sn", "Sn", "O", "O", "Sn", "Sn", "O", "O", "Sn", "Sn", "O", "O", "Sn", "Sn", "O", "O", "Sn", "Sn", "O", "O", "Ir", "Ir", "Ir", "Ir", "Ir", "Ir", "Ir", "Ir", "Ir", "Ir", "Ir", "Ir", "Ir", "Ir", "Ir", "Ir", "Ir", "Ir", "Ir", "Ir", "Ir", "Ir", "Ir", "Ir", "Ir", "Ir", "Ir", "Ir", "Ir", "Ir", "Ir", "Ir", "Ir", "Ir", "Ir", "Ir", "Ir", "Ir", "Ir", "Ir", "Ir", "Ir", "Ir", "Ir", "Ir", "Ir", "Ir", "Ir", "Ir", "Ir", "Ir", "Ir", "Ir", "Ir", "Ir", "Ir", "Ir", "Ir", "Ir", "Ir", "Ir", "Ir", "Ir", "Ir", "Ir", "Ir", "Ir", "Ir", "Ir", "Ir", "Ir", "Ir", "Ir", "Ir", "Ir", "Ir", "Ir", "Ir", "Ir", "Ir"], "positions_A": [[-11.506, 11.515, 20.598], [-9.628, 13.392, 18.231], [-11.504, 13.407, 19.436], [-9.624, 11.518, 19.422], [-7.804, 7.639, 20.555], [-5.933, 9.539, 18.167], [-7.8, 9.581, 19.456], [-5.988, 7.629, 19.349], [-7.76, 11.476, 20.6], [-5.881, 13.35, 18.351], [-7.752, 13.377, 19.442], [-5.92, 11.451, 19.368], [-3.896, 4.057, 20.59], [-2.085, 6.001, 18.253], [-4.004, 5.867, 19.299], [-2.01, 4.117, 19.354], [-4.112, 7.683, 20.591], [-2.176, 9.495, 18.263], [-4.108, 9.496, 19.363], [-2.129, 7.748, 19.644], [-0.227, 0.286, 20.597], [1.647, 2.167, 18.345], [-0.185, 2.183, 19.453], [1.632, 0.247, 19.42], [-0.187, 4.12, 20.554], [1.691, 5.977, 18.176], [-0.138, 6.009, 19.356], [1.686, 4.071, 19.362], [-0.005, 0.007, 15.845], [1.875, 1.878, 15.868], [-0.699, 2.602, 15.898], [-3.302, 3.296, 15.854], [1.164, 4.455, 15.883], [-1.41, 5.168, 15.848], [-3.993, 5.877, 15.843], [-6.576, 6.576, 15.847], [-9.15, 7.283, 15.891], [-2.111, 7.751, 16.244], [-4.682, 8.438, 15.863], [-7.281, 9.138, 15.891], [-9.857, 9.859, 15.872], [-12.426, 10.571, 15.89], [-7.976, 11.732, 15.846], [-10.57, 12.428, 15.886], [-11.656, 13.533, 13.652], [-13.533, 11.656, 13.652], [-1.095, 1.095, 13.652], [0.078, 5.554, 13.652], [0.782, 2.973, 13.652], [-1.799, 3.677, 13.652], [-4.381, 4.381, 13.652], [-3.207, 8.84, 13.652], [-5.789, 9.544, 13.652], [-2.503, 6.258, 13.652], [-5.085, 6.962, 13.652], [-7.666, 7.666, 13.652], [-10.248, 8.37, 13.652], [-9.074, 12.829, 13.652], [-8.37, 10.248, 13.652], [-10.952, 10.952, 13.652], [-12.047, 12.047, 11.419], [-10.169, 13.924, 11.419], [2.269, 3.364, 11.419], [-0.313, 4.068, 11.419], [0.391, 1.486, 11.419], [-2.19, 2.19, 11.419], [-1.017, 6.649, 11.419], [-3.598, 7.353, 11.419], [-6.18, 8.057, 11.419], [-2.894, 4.772, 11.419], [-5.476, 5.476, 11.419], [-8.057, 6.18, 11.419], [-6.884, 10.639, 11.419], [-9.465, 11.343, 11.419], [-8.761, 8.761, 11.419], [-11.343, 9.465, 11.419], [-12.438, 10.561, 9.192], [-10.561, 12.438, 9.192], [-13.142, 13.142, 9.192], [-0.704, 2.582, 9.192], [-15.02, 11.265, 9.192], [1.173, 4.459, 9.192], [-1.408, 5.163, 9.192], [-3.99, 5.867, 9.192], [-6.571, 6.571, 9.192], [-3.286, 3.286, 9.192], [-2.112, 7.744, 9.192], [-4.694, 8.448, 9.192], [-7.275, 9.152, 9.192], [-9.856, 9.856, 9.192], [-9.152, 7.275, 9.192], [-7.979, 11.734, 9.192], [-9.074, 12.829, 7.0], [-10.952, 10.952, 7.0], [-13.533, 11.656, 7.0], [-1.095, 1.095, 7.0], [-11.656, 13.533, 7.0], [0.782, 2.973, 7.0], [-1.799, 3.677, 7.0], [-4.381, 4.381, 7.0], [-3.207, 8.84, 7.0], [0.078, 5.554, 7.0], [-2.503, 6.258, 7.0], [-5.085, 6.962, 7.0], [-7.666, 7.666, 7.0], [-10.248, 8.37, 7.0], [-5.789, 9.544, 7.0], [-8.37, 10.248, 7.0]]}, "structure_after_dft": {"cell_A": [[3.755, 3.755, 0.0], [-15.019, 11.265, 0.0], [0.0, 0.0, 27.6]], "symbols": ["Sn", "Sn", "O", "O", "Sn", "Sn", "O", "O", "Sn", "Sn", "O", "O", "Sn", "Sn", "O", "O", "Sn", "Sn", "O", "O", "Sn", "Sn", "O", "O", "Sn", "Sn", "O", "O", "Ir", "Ir", "Ir", "Ir", "Ir", "Ir", "Ir", "Ir", "Ir", "Ir", "Ir", "Ir", "Ir", "Ir", "Ir", "Ir", "Ir", "Ir", "Ir", "Ir", "Ir", "Ir", "Ir", "Ir", "Ir", "Ir", "Ir", "Ir", "Ir", "Ir", "Ir", "Ir", "Ir", "Ir", "Ir", "Ir", "Ir", "Ir", "Ir", "Ir", "Ir", "Ir", "Ir", "Ir", "Ir", "Ir", "Ir", "Ir", "Ir", "Ir", "Ir", "Ir", "Ir", "Ir", "Ir", "Ir", "Ir", "Ir", "Ir", "Ir", "Ir", "Ir", "Ir", "Ir", "Ir", "Ir", "Ir", "Ir", "Ir", "Ir", "Ir", "Ir", "Ir", "Ir", "Ir", "Ir", "Ir", "Ir", "Ir", "Ir"], "positions_A": [[-11.506, 11.506, 20.58], [-9.629, 13.382, 18.207], [-11.512, 13.394, 19.426], [-9.619, 11.515, 19.414], [-7.745, 7.676, 20.523], [-5.867, 9.564, 18.135], [-7.78, 9.6, 19.415], [-5.906, 7.71, 19.334], [-7.745, 11.474, 20.583], [-5.867, 13.352, 18.343], [-7.745, 13.371, 19.426], [-5.895, 11.463, 19.375], [-3.963, 3.975, 20.543], [-2.181, 5.943, 18.176], [-4.028, 5.85, 19.359], [-2.106, 4.034, 19.343], [-4.064, 7.738, 20.545], [-2.101, 9.528, 18.181], [-4.025, 9.57, 19.337], [-2.143, 7.719, 19.435], [-0.252, 0.267, 20.586], [1.624, 2.146, 18.345], [-0.228, 2.142, 19.412], [1.624, 0.235, 19.418], [-0.261, 4.065, 20.523], [1.623, 5.925, 18.142], [-0.214, 5.914, 19.327], [1.652, 4.026, 19.382], [-0.003, 0.003, 15.84], [1.873, 1.883, 15.868], [-0.701, 2.588, 15.899], [-3.292, 3.291, 15.862], [1.167, 4.458, 15.896], [-1.404, 5.16, 15.852], [-3.995, 5.871, 15.914], [-6.585, 6.587, 15.845], [-9.156, 7.288, 15.891], [-2.114, 7.751, 15.968], [-4.695, 8.449, 15.874], [-7.29, 9.156, 15.896], [-9.864, 9.863, 15.865], [-12.438, 10.571, 15.899], [-7.984, 11.738, 15.843], [-10.571, 12.438, 15.899], [-11.656, 13.533, 13.666], [-13.533, 11.656, 13.666], [-1.095, 1.095, 13.666], [0.078, 5.554, 13.666], [0.782, 2.973, 13.666], [-1.799, 3.677, 13.666], [-4.381, 4.381, 13.666], [-3.207, 8.84, 13.666], [-5.789, 9.544, 13.666], [-2.503, 6.258, 13.666], [-5.085, 6.962, 13.666], [-7.666, 7.666, 13.666], [-10.248, 8.37, 13.666], [-9.074, 12.829, 13.666], [-8.37, 10.248, 13.666], [-10.952, 10.952, 13.666], [-12.047, 12.047, 11.43], [-10.169, 13.924, 11.43], [2.269, 3.364, 11.43], [-0.313, 4.068, 11.43], [0.391, 1.486, 11.43], [-2.19, 2.19, 11.43], [-1.017, 6.649, 11.43], [-3.598, 7.353, 11.43], [-6.18, 8.057, 11.43], [-2.894, 4.772, 11.43], [-5.476, 5.476, 11.43], [-8.057, 6.18, 11.43], [-6.884, 10.639, 11.43], [-9.465, 11.343, 11.43], [-8.761, 8.761, 11.43], [-11.343, 9.465, 11.43], [-12.438, 10.561, 9.213], [-10.561, 12.438, 9.213], [-13.142, 13.142, 9.213], [-0.704, 2.582, 9.213], [-15.02, 11.265, 9.213], [1.173, 4.459, 9.213], [-1.408, 5.163, 9.213], [-3.99, 5.867, 9.213], [-6.571, 6.571, 9.213], [-3.286, 3.286, 9.213], [-2.112, 7.744, 9.213], [-4.694, 8.448, 9.213], [-7.275, 9.152, 9.213], [-9.856, 9.856, 9.213], [-9.152, 7.275, 9.213], [-7.979, 11.734, 9.213], [-9.074, 12.829, 7.025], [-10.952, 10.952, 7.025], [-13.533, 11.656, 7.025], [-1.095, 1.095, 7.025], [-11.656, 13.533, 7.025], [0.782, 2.973, 7.025], [-1.799, 3.677, 7.025], [-4.381, 4.381, 7.025], [-3.207, 8.84, 7.025], [0.078, 5.554, 7.025], [-2.503, 6.258, 7.025], [-5.085, 6.962, 7.025], [-7.666, 7.666, 7.025], [-10.248, 8.37, 7.025], [-5.789, 9.544, 7.025], [-8.37, 10.248, 7.025]]}}], "notes_on_the_results": {"notes": ["the sheet is bound by over 2 J/m², so mixed states probably fill its gap, and the barriers only say where the free sheet's edges would lie"]}, "run_times": ["starting structure from the learned potential PET-MAD, 2 runs (92 to 108 atoms): 95 to 103 s each on 16 vCPUs (AMD EPYC).", "r²SCAN+rVV10 relaxation in our DFT code (92 atoms): 1,399 s on 16 vCPUs (AMD EPYC).", "r²SCAN+rVV10 single point in our DFT code, 2 runs (92 to 108 atoms): 176 to 188 s each on 60 vCPUs (AMD EPYC).", "r²SCAN+rVV10 single points on the whole and its two parts in our DFT code (92 atoms): 536 s on 16 vCPUs (AMD EPYC).", "r²SCAN+rVV10 relaxation in our DFT code (108 atoms): 659 s on 60 vCPUs (AMD EPYC).", "r²SCAN+rVV10 single points on the whole and its two parts in our DFT code (108 atoms): 487 s on 60 vCPUs (Intel Xeon)."]}